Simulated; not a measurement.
{"formula": "RaSrEuSbO6", "space_group": "C2/c", "property": "magnetic ordering temperature, exchange couplings and magnons", "method": {"name": "r²SCAN+U (U = 5.4 eV on Eu) linear response, with a classical Monte Carlo", "program": "The DFT code and UppASD 6.0.2", "known_error": "Our tests had too few crystals with such spins to give its error."}, "notes": ["These values belong to the calculated collinear order, which may well not be the real one, and another order would have others.", "The spins are turned slightly, with all the electrons free to relax, and the energy is mapped on E = −Σ J e·e over pairs of unit vectors, so a positive J favours parallel spins.", "The response is on a k-mesh of 64 points, with 212 empty bands and a smearing of 0.05 eV.", "The Curie–Weiss temperature is much rougher than an ordering temperature, and can have the wrong sign where couplings compete.", "With the same couplings, quantum spins S would have mean-field and Curie–Weiss temperatures (S + 1)/S times as large as these classical ones.", "The model leaves out the spins' dipolar energy, which matters where they order at a few kelvin.", "With a U the couplings and magnons may still be too strong. Classical spins order too low, which can hide that in the temperature.", "The values leave out spin–orbit coupling.", "The remaining notes are on the crystal's structure and ground state.", "Nearly all the compounds of Ra from which the hull is built are copies of like elements' compounds, so a missing competing phase is likelier than usual.", "r²SCAN puts Eu's filled 4f levels too high, which narrows the gap of a compound of divalent Eu or closes it, and its volume can be 5% too small. It also binds trivalent Eu too weakly, by about 0.6 eV for each Eu atom beyond its usual error, in our test against measurement.", "Beside the open 4f shell of trivalent Ce, Eu or Yb, the gap in r²SCAN usually opens at the 4f levels, and was 4 to 8 times too narrow in our tests on five oxides.", "r²SCAN can choose the wrong magnetic order, or give one to a crystal that really has none."], "caution": "Some of these results are doubtful; see the notes after them.", "structure": {"cell": {"a": 8.475, "b": 8.516, "c": 8.447, "beta": 90.2}, "sites": [["Ra", "4e", 0, 0.5046, 0.25], ["Sr", "4e", 0, 0.0093, 0.25], ["Eu", "4c", 0.25, 0.25, 0], ["Sb", "4d", 0.25, 0.25, 0.5], ["O", "8f", 0.0176, 0.2283, 0.5375], ["O", "8f", 0.2103, 0.238, 0.2669], ["O", "8f", 0.2376, 0.4835, 0.4963]], "relaxed_in": "r²SCAN", "starting_structure": "a guess, made by putting other elements into another crystal's structure, with its cell estimated from like compounds, by learned potentials and a fit to DFT's volumes"}, "values": {"curie_temperature_K": null}, "ground_state": {"method": "r²SCAN", "program": "dft", "energy_above_hull_meV_per_atom": 27, "magnetic_order": "ferromagnetic"}, "notes_on_the_results": {"notes": ["None of the figures below is given as a value, since its Eu has the moment of the trivalent ion, whose real orbital moment cancels its spin, so that the real crystal may lack the model's spins on Eu.", "In this calculation it is an insulator. Its spins are Eu 6.00 μB, with what they induce around them.", "The chief couplings in meV, each with the first atom's number of such neighbours: Eu–Eu +0.01 (2 at 5.97 Å), 0.00 (10 at 6.00 Å).", "All of one atom's couplings add up to: Eu +0.05 meV. The model fades them out between 7 and 14 Å, and each sum is of the faded ones, though the chief couplings are given whole. Pairs that the crystal's symmetry relates have different couplings in this order, which no Heisenberg model on a rigid lattice would give. The couplings are therefore averaged, and then add up to: Eu +0.05 meV.", "Cooled in UppASD, the model ends in a spiral with a period of about 14 Å, under 0.01 meV per spin below this order. That gain is 11.7% of the cooled state's energy. In that state the Eu–Eu pairs at 5.97 Å that are parallel in this order have a mean cosine of −0.17, and the Eu–Eu pairs at 6.00 Å that are parallel in this order have a mean cosine of +0.18. That is for the averaged couplings. With those that were calculated, a small turn lowers this order's energy.", "In a classical Monte Carlo (UppASD) the cooled state orders at 0.13 K, against 0.23 K in mean field. That state isn't the collinear order that was calculated. Couplings from small turns may not hold so far from the calculated order, so they suggest only that turning some spins would lower it. The Curie–Weiss temperature is +0.21 K for these classical spins.", "In our tests this response put near neighbours' couplings up to about 4 meV too far in favour of the order that it started from. With couplings as weak as these, that can decide whether the order is stable, and raise its temperature and its magnons' energies and speeds.", "The remaining notes are on the crystal's structure and ground state.", "The crystal's relaxation began in space group P-1 with 20 atoms in the primitive cell, and ended within 0.03 Å of the higher symmetry of space group C2/c.", "Its Eu has a moment of about 6 μB, which marks it as trivalent, or nearly so. The real trivalent ion has no moment in its ground state, since its orbital moment, which is left out here, cancels its spin. r²SCAN also puts its one empty majority-spin 4f level at or just above the Fermi level, which closes any real gap or makes it far too narrow."]}, "run_times": {"this_property": ["r²SCAN+U single point (20 atoms, 60 k-points, spin-polarised, light settings): 85 s on 16 vCPUs (Intel Xeon).", "r²SCAN+U single point with exchange couplings (20 atoms, 64 k-points, spin-polarised): 14 min on 16 vCPUs (Intel Xeon).", "UppASD, classical Heisenberg Monte Carlo temperature scan with the model's ground state (2 spins and 78 couplings per cell, supercells of some thousands of spins): 59 s on 16 vCPUs (AMD EPYC).", "Together these used 4.2 vCPU-hours."]}}